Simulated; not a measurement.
{"formula": "TmAu", "space_group": "Pm-3m", "property": "relaxed structure and ground state", "method": {"name": "r²SCAN0", "program": "our DFT code", "in_general": "The crystal is relaxed with density functional theory in our DFT code, a plane-wave PAW code, using r²SCAN0, a hybrid of r²SCAN with a quarter of exact exchange, with spin. DFT starts from a learned potential's guess (PET-MAD or PET-OMat) where that lies near the starting structure, and from the starting structure too where the guess goes far. A few collinear magnetic orders are tried wherever a moment survives, and the relaxation keeps the starting symmetry unless such an order lowers it. All this is at 0 K, for perfectly ordered crystals, without zero-point energy, spin–orbit coupling, a Hubbard U or long-range dispersion forces. Here r²SCAN relaxes each crystal first and searches its magnetic orders. r²SCAN0 then relaxes it again on a coarser k-mesh, and its energy is corrected to the usual mesh by the change that r²SCAN shows between the two. In HSE06, where we tested it, that leaves an error of about 2 meV per atom in an insulator, and up to 20 in a metal. Where both functionals give a crystal no moments and a gap of over 0.15 eV, and r²SCAN shows that the coarser mesh displaces its structure, that is corrected in the same way.", "caveats": ["Holding 4f in the core can leave false steps in formation energy against La and Lu, which keep it in the valence. We haven't measured them in r²SCAN0. A frozen 4f shell overstates the lanthanides' contraction. In our r²SCAN tests against measured cells, insulators' volumes were typically 2% too large with Pr or Nd and 1 to 2% too small with Dy to Tm, against 0.5% too large with Y, La or Lu.", "Our PAW files hold the 4f electrons of Tm in the core, as those of a trivalent ion, so its 4f moments and levels are left out unless a method treats that shell by name."]}, "notes": ["Tm is calculated as trivalent, with its 4f electrons held in the core, so their moment and levels are left out. Its PAW file is pslibrary's, regenerated by Quantum ESPRESSO 7.5's atomic code with an added f projector that was set by agreement with VASP.", "Holding 4f in the core can leave false steps in formation energy against La and Lu, which keep it in the valence. We haven't measured them in r²SCAN0. A frozen 4f shell overstates the lanthanides' contraction. In our r²SCAN tests against measured cells, insulators' volumes were typically 2% too large with Pr or Nd and 1 to 2% too small with Dy to Tm, against 0.5% too large with Y, La or Lu.", "r²SCAN0 began from r²SCAN's result, and ran on a coarser k-mesh. Its energy is corrected to the usual mesh by the change that r²SCAN shows between the two, which in a metal leaves it uncertain by 5 to 20 meV per atom."], "structure": {"cell": {"a": 3.518}, "sites": [["Tm", "1a", 0, 0, 0], ["Au", "1b", 0.5, 0.5, 0.5]], "relaxed_in": "r²SCAN0", "starting_structure": "a measured one from the Crystallography Open Database", "before_relaxation": {"space_group": "Pm-3m", "cell": {"a": 3.52}, "sites": [["Tm", "1a", 0, 0, 0], ["Au", "1b", 0.5, 0.5, 0.5]]}}, "values": {"volume_Å3_per_atom": 21.78, "density_g_per_cm3": 13.95, "formation_energy_eV_per_atom": -0.952, "band_gap_eV": 0.0, "magnetic_order_without_4f_moments": "none"}, "measured": ["Measured at an unlisted temperature: a = 3.520 Å (McMasters et al., Journal of the Less Common Metals, 1971; COD 1510316). The relaxed volume is 0.2% smaller."], "notes_on_the_results": {"notes": ["Relaxed TmAu: space group Pm-3m, 2 atoms in the primitive cell, 21.78 Å³ per atom, 13.95 g/cm³", "Neighbours: Tm has 8 Au at 3.05 Å and 6 Tm at 3.52 Å. Au has 8 Tm at 3.05 Å and 6 Au at 3.52 Å.", "Formation energy: −0.952 eV per atom, from hcp Tm (space group P6_3/mmc, with weak ferromagnetic 5d moments in r²SCAN0) and fcc Au (space group Fm-3m).", "Magnetism: no moments. Tm's 4f moment is left out, since its 4f electrons are held in the core. No lower state with moments came from a search in r²SCAN.", "r²SCAN had relaxed the crystal to 21.82 Å³ per atom.", "Band gap (r²SCAN0): none, so it is a metal."]}, "run_times": {"this_calculation": ["Our DFT code, r²SCAN single point, 6 runs (2 atoms): from 5 s (11×11×11 k-mesh) to 8 s (5,324 k-points) on 4 vCPUs (Intel Xeon), summing to 39 s.", "Our DFT code, r²SCAN relaxation, 2 runs (2 atoms, 5 steps): 13 s (2,048 k-points) and 17 s (5,324 k-points) on 4 vCPUs (Intel Xeon).", "Our DFT code, r²SCAN0 relaxation (2 atoms, 11×11×11 k-mesh, 4 steps): 3.0 min on 16 vCPUs (AMD EPYC).", "Together these used 53 vCPU-minutes."]}}